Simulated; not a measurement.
{"formula": "Ti3NbAl2", "space_group": "P-3m1", "property": "optical response and colour of a metal", "method": {"name": "r²SCAN", "program": "dft", "known_error": "In our tests on 21 metals, its reflectance near 633 nm missed the measured one by 4 percentage points in the median, but by 19 to 28 in copper, TiN and AuAl₂, and in an earlier test by 38 in VN."}, "notes": ["The spectrum is that of independent particles, without local fields or spin–orbit coupling. The free electrons' damping isn't calculated, but taken as 0.1 eV. The transitions between bands are smeared by 0.1 eV, and their lifetimes, which would smooth peaks and dips, are left out.", "A reflectance is a flat surface's at normal incidence, and the colour is that of its mirror reflection in daylight. They and ε are means over polarisations. The film is free-standing and has that mean ε, and the sunlight is AM1.5G. The sphere is far smaller than the wavelength, and a value for a range is a mean over photon energy.", "These are the figures of the magnetic order that is given, and can change much with that order. The plasma energy and colour can be far off if the moments are false.", "The lowest plasmon is taken as the first energy at which ε₁ rises through zero with an ε₂ under 2, or under 5 if that zero is sharp. The strongest peak of energy loss can lie far higher. Over 8 eV ε₁ often grazes zero, so the plasmon can be many eV wide, and another zero could have counted. Its energy hasn't been tested against measurement."], "caution": "The crystal's structure or ground state is in some doubt; see the notes after the results.", "structure": {"cell": {"a": 4.58, "c": 5.472}, "sites": [["Ti", "1a", 0, 0, 0], ["Ti", "2d", "1/3", "2/3", 0.2724], ["Nb", "1b", 0, 0, 0.5], ["Al", "2d", "1/3", "2/3", 0.7667]], "relaxed_in": "r²SCAN", "starting_structure": "a calculated one from the Materials Project"}, "values": {"unscreened_plasma_energy_of_free_electrons_eV": 2.87, "least_unscreened_plasma_energy_over_polarisations_eV": 2.67, "polarisation_of_plasmon_and_onset": "along c", "lowest_plasmon_eV": 17.13, "interband_onset_eV": null, "reflectance_percent": {"450 nm": 51, "550 nm": 54, "633 nm": 55, "650 nm": 55}, "permittivity_at_633_nm": {"ε1": 3.2, "ε2": 25}, "interband_ε2": {"0.5 eV": 52, "0.75 eV": 42, "1 eV": 32, "1.25 eV": 28, "1.5 eV": 24, "2 eV": 25, "3 eV": 19, "5 eV": 6.6}, "colour_CIELAB": {"L*": 79, "a*": 0, "b*": 2, "C*": 2}, "sunlight_absorbed_by_an_opaque_piece_percent": 44, "daylight_through_a_10_nm_film_percent": 20, "width_of_hyperbolic_range_eV": 0.0, "absorption_of_a_small_sphere_in_water_um2_per_um3": {"400 to 700 nm": 12, "700 to 1350 nm": 4.6}, "mean_interband_ε2_from_800_to_2500_nm": 34}, "ground_state": {"method": "r²SCAN", "program": "dft", "energy_above_hull_meV_per_atom": 1, "magnetic_order": "ferromagnetic", "kind_of_order_is_decided_in_this_method": false}, "notes_on_the_results": {"notes": ["The free electrons' plasma energy is 2.87 eV (2.7 across c and 3.2 along c). The plasmon is given for light polarised along c, where the crystal conducts best. That polarisation's ε₁ first rises through zero at 0.80 eV, but with an ε₂ of 41 that is too damped to count as a plasmon. The lowest zero that is sharp, or has little loss, is the plasmon at 17.13 eV.", "Up to 8 eV, the mean ε₂ of the transitions between bands has a local peak of 8.0 at 6.9 eV. For light polarised along c, the ε₂ of the transitions between bands is already over 1 at 0.3 eV, the lowest energy that is looked at, so no onset is given. A clear window, in which it stays under 1 just above the plasmon, is looked for only where the plasmon lies under 5 eV.", "At 633 nm, depending on the polarisation, it reflects 58% across c and 49% along c, a contrast of 9 points.", "The absorption of a small sphere of it in water has no strong, clear peak between 0.5 and 5 eV, but rises to 78 μm² per μm³ by 5 eV. The sphere's plasmon needs ε₁ near −3.5 and a small ε₂.", "From 5.39 eV to 6.24 eV, ε₁ is negative for one polarisation and positive for another, and that is the widest of several such stretches. But to count as hyperbolic it has to be larger in size than ε₂ in both, and no such range is 0.05 eV wide. Within that stretch it comes nearest at 5.56 eV, where ε is 0.75 + 6.1i across c and −2.2 + 7.0i along c.", "The remaining notes are on the crystal's structure and ground state.", "The magnetic order is undecided, since the lowest states are too close to rank with confidence. DFT often gives a metal weak moments that the real one lacks, so this one's may not be real."]}, "run_times": {"this_property": ["r²SCAN single point with independent-particle optics (6 atoms, 972 k-points, 51 empty bands, spin-polarised): 20 min on 4 vCPUs (AMD EPYC)."]}}